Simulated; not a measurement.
{"formula": "NaNO", "space_group": "P2_1/c", "property": "band gap under pressure", "method": {"name": "r²SCAN, from cells of slightly less and more volume with the shape and atoms relaxed, at 0 K", "program": "dft", "known_error": "In our tests of r²SCAN on nine mostly stiff crystals without moments, the gap's dE/d ln V was on average 1.0 eV from the measured one and its dE/dP 7 meV per GPa, though a soft crystal's error per GPa can be many times that."}, "notes": ["The remaining notes are on the crystal's structure and ground state.", "The gap in r²SCAN is typically 20 to 30% too narrow, by our tests."], "caution": "Some of these results are doubtful; see the notes after them.", "values": {"gap_slope_with_pressure_meV_per_GPa": -6.0, "gap_slope_with_log_volume_eV": 0.26, "least_direct_gap_slope_with_log_volume_eV": 0.11, "hydrostatic_bulk_modulus_GPa": 43.5}, "structure": {"cell": {"a": 5.087, "b": 9.138, "c": 6.034, "beta": 98.73}, "sites": [["Na", "4e", 0.1808, 0.0644, 0.2811], ["Na", "4e", 0.2886, 0.7487, 0.9356], ["N", "4e", 0.2837, 0.1715, 0.8435], ["N", "4e", 0.4043, 0.0716, 0.7528], ["O", "4e", 0.0271, 0.1526, 0.8626], ["O", "4e", 0.2704, 0.5495, 0.1783]], "relaxed_in": "r²SCAN", "starting_structure": "a calculated one from the Open Quantum Materials Database"}, "ground_state": {"method": "r²SCAN", "program": "dft", "energy_above_hull_meV_per_atom": 72, "band_gap_eV": 3.77, "magnetic_order": "none"}, "notes_on_the_results": {"notes": ["With 2% less and more volume (steps of 0.02 in ln V), and the shape and atoms relaxed, the pressure changes by +0.93 and −0.81 GPa, which is a bulk modulus of 43.5 GPa. Each 1% of volume changes a by 0.20%, b by 0.26% and c by 0.53%, and the angles too.", "The r²SCAN gap changes by −7 meV when squeezed and by +4 meV when stretched, so dE/d ln V is 0.26 eV and dE/dP is −6.0 meV per GPa.", "The least direct gap changes by −3 meV when squeezed and by +2 meV when stretched, so its dE/d ln V is 0.11 eV and its dE/dP is −2.6 meV per GPa.", "A slope of under 1 eV in the volume is within the method's error, so even its sign is unsure."]}, "run_times": {"this_property": ["r²SCAN relaxation in a fixed cell, 9 runs (24 atoms, 144 k-points): from 21 s (6 steps) to 34 s (10 steps) on 16 vCPUs (AMD EPYC), summing to 3.9 min.", "r²SCAN single point with band energies, 3 runs (24 atoms): from 7 s (40 k-points, bands at 49 k-points) to 11 s (40 k-points, bands at 48 k-points) on 16 vCPUs (AMD EPYC), summing to 26 s.", "Together these used 69 vCPU-minutes."]}}